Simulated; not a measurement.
{"formula": "NdZnPO", "space_group": "R-3m", "property": "band gap", "method": {"name": "HSE06, without phonons or spin–orbit coupling", "program": "our DFT code", "known_error": "In our tests on six semiconductors with 4f electrons in the core, HSE06's gap was narrower than the measured one, mostly an edge of absorption, by 0.35 eV on average and by up to 0.6."}, "notes": ["Real 4f levels can lie within the gap, and absorb light below it.", "Coordinates of k are in the reciprocal axes of the conventional cell.", "The remaining notes are on the crystal's structure and ground state.", "Nd is calculated as trivalent, with its 4f electrons held in the core, so their moment and levels are left out. Its PAW file is pslibrary's, regenerated with an added f projector that was set by agreement with VASP."], "caution": "The crystal's structure or ground state is in some doubt; see the notes after the results.", "structure": {"cell": {"a": 3.979, "c": 31.129}, "sites": [["Nd", "6c", 0, 0, 0.1186], ["Zn", "6c", 0, 0, 0.3039], ["P", "6c", 0, 0, 0.3853], ["O", "6c", 0, 0, 0.1949]], "relaxed_in": "r²SCAN", "starting_structure": "a calculated one from the Materials Project"}, "values": {"band_gap_eV": 2.0, "gap_type": "indirect", "valence_top_at": "zone-boundary point k = (0, 0, 1.5)", "conduction_bottom_at": "zone-boundary point k = (0, 0.5, 1)", "least_direct_gap_eV": 2.06, "least_direct_gap_at": "zone-boundary point k = (0, 0, 1.5)"}, "ground_state": {"method": "r²SCAN", "program": "our DFT code", "energy_above_hull_meV_per_atom": 0, "band_gap_eV": 1.49, "magnetic_order_without_4f_moments": "none"}, "notes_on_the_results": {"notes": ["The remaining notes are on the crystal's structure and ground state.", "Learned potentials relaxed some other structures of this formula and put them higher, and DFT didn't calculate them, so one may still be lower."]}, "run_times": {"this_property": ["Our DFT code, HSE06 single point with band energies (8 atoms, 98 k-points, bands at 4 k-points): 53 s on 16 vCPUs (AMD EPYC)."]}}